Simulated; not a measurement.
{"formula": "LaCeNiSe4", "space_group": "P2_1/m", "property": "Bader charges", "method": {"name": "r²SCAN, with Bader's analysis of the density", "program": "our DFT code", "known_error": "In our tests on over 100 crystals, our DFT code's and VASP's mean charges of an element differed by 0.01 e in the median, and by about 0.3 e at most, in perchlorates, where our DFT code's match a calculation with all the electrons."}, "notes": ["Sites are numbered by element in the order of the structure's list, and are given only where an element's atoms differ by 0.05 e or more.", "A Bader charge is not an oxidation state: in a salt it's usually smaller, and in an alloy it also counts how the atoms share the space.", "Our own script averages the atoms' charges, and gives any maximum of the density on a bond between two like atoms of a non-metal or metalloid to those atoms.", "Electrons between the atoms, as in an electride, count as an atom's unless the density has a maximum there.", "The remaining notes are on the crystal's structure and ground state.", "r²SCAN leaves the 4f electron of trivalent Ce at the Fermi level, which can make an insulator a metal. A partly filled 4f shell has several states in r²SCAN, and a calculation can end in one that is up to 0.1 eV per atom above the lowest.", "Without a U, r²SCAN can turn an insulating sulfide or selenide with moments into a metal, as r²SCAN did GaV₄S₈ in our tests, though most such metals had no gap in HSE06 either.", "r²SCAN can give a metal moments that are too large, or that the real one lacks, and can choose the wrong order."], "structure": {"cell": {"a": 6.989, "b": 6.01, "c": 8.449, "beta": 106.97}, "sites": [["La", "2e", 0.2315, 0.25, 0.431], ["Ce", "2e", 0.2404, 0.25, 0.9375], ["Ni", "2e", 0.7515, 0.25, 0.8198], ["Se", "2e", 0.9171, 0.25, 0.1019], ["Se", "2e", 0.9233, 0.25, 0.6148], ["Se", "4f", 0.4924, 0.5049, 0.7478]], "relaxed_in": "r²SCAN", "starting_structure": "a calculated one from the Alexandria database"}, "values": {"mean_charges_e": {"La": 1.84, "Ce": 1.78, "Ni": 0.32, "Se": -0.99}, "charges_of_unlike_sites_e": {"Se1": -1.09, "Se2": -1.11, "Se3": -0.87}, "mean_basin_volumes_Å3": {"La": 21.5, "Ce": 20.5, "Ni": 13.1, "Se": 28.6}}, "ground_state": {"method": "r²SCAN", "program": "our DFT code", "energy_above_hull_meV_per_atom": 71, "magnetic_order": "antiferromagnetic"}, "run_times": {"this_property": ["Our DFT code, r²SCAN single point with Bader charges (28 atoms, 144 k-points, spin-polarised): 6.7 min on 16 vCPUs (Intel Xeon)."]}}